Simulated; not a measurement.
{"material": "amorphous SiO₂/largely crystalline HfO₂ with an oxide layer of Al, at 3.6×10¹⁴ cations/cm²", "family": "thinner and thicker dipole layers between amorphous silica and largely crystalline hafnia", "design": {"dopant": "Al", "codopant": null, "share": 50, "cations": 4}, "added_cations_1e14_per_cm2": {"Al": 3.63}, "method": "Learned potentials made this structure. NEP89 quenched the two films, and PET-MAD relaxed them, and then, with every mass set to 25 u, melted the middle of the stack at 5000 K, held it at 3200 K for 4.5 ps, cooled it to 1400 K in 9 ps and then to 100 K, and relaxed it. r²SCAN at 500 eV (PAW, Γ point, dipole correction) then relaxed it for up to 12 steps, towards 0.12 eV/Å. Atoms tagged 0 stayed where the potentials put them, and those tagged 2 moved as one body. The undoped stacks' and crystalline oxides' values were calculated beforehand in the DFT code, with the same PAW files. A threshold shift is the vacuum step of a blank, which is the same stack with a layer of HfO₂, less this stack's. The blank's layer has as many cations as this one. What HSE06 adds to the blank is taken from a blank with eight. No cell was tested for whether bonds still join the silica to the hafnia.", "check_against_measurements": "At this dose the method failed its check. With La, Al and Y, mean shifts from the blank were 0.165 V off, where predicting no shift gives 0.166, though the three came out in the measured order. From the stack with no layer, which wasn't the check's zero, they were 0.05 V off. The measured values were interpolated or scaled from other doses, and the other elements and quantities are unchecked at this one. Measured with Al alone, in other stacks: +40 mV for each 10¹⁴/cm² (Suarez-Segovia et al., IEEE Electron Device Letters), and +0.12 V for 0.56 nm of its oxide (Zheng et al., IEEE Transactions on Electron Devices, 2022).", "limits": "There is no silicon channel, gate metal or fixed charge, and the layer was put at the interface by hand. The potentials have no explicit long-range electrostatics. PET-MAD's energies favour large dipoles more than r²SCAN's do, so it probably exaggerates differences between layers. The slab's free faces can set its gap. The melt's height is fixed by an assumed volume for each oxide, which the added thickness mostly repeats.", "note": "This is one small glass. Its step scatters from glass to glass by 0.6 to 1.2 V, depending on the layer, so only the mean of many is a prediction. A state's shares are as the DFT code divides it among the atoms, and another division would give other shares.", "zero_of_the_shifts": "The blank only adds HfO₂ to HfO₂, which should shift nothing, yet its vacuum step lies 0.21 ± 0.05 V from that of the stack with no layer, for an unknown cause. So the zero of these shifts is unsure by about that much, and those from the blank were mostly more negative than the measured ones.", "threshold_shift_of_all_cells_V": {"mean": 0.254, "standard_error": 0.081, "cells": 128, "mean_from_the_stack_with_no_layer": 0.468}, "r2SCAN": {"vacuum_step_hafnia_less_silica_eV": -2.043, "slab_gap_eV": 4.528, "highest_filled_state_shares": {"O": 0.96, "Si": 0.0, "Hf": 0.03, "Al": 0.01}, "lowest_empty_state_shares": {"O": 0.39, "Si": 0.0, "Hf": 0.6, "Al": 0.0}, "threshold_shift_V": 1.366, "largest_force_left_eV_per_angstrom": 0.098, "dopants": {"Al": {"effective_coordination_number": 4.1, "oxygen_bond_angstrom": 1.792, "share_of_its_oxygens_on_Si": 0.62, "share_of_its_oxygens_on_Hf": 0.54}}, "Si_O_Si_bridges": 41, "oxygens_on_one_Si": 15, "O_O_bonds": 0}, "structure_from_the_learned_potentials": {"cell_angstrom": [10.5, 10.5, 27.0], "elements": "O Si O Si O O O O O O Si O Si O O O O Si O Si O O O Si O O Si O O O O Si Si Si O O Si O Si O O O O O O O Si Si Si O Si O Si Si O Si O O O O Si O Si Si O O O O O O Si O O Hf O O O O O O O Hf O O Hf O O Hf Hf Hf Hf O O O O O Hf O O O O O Hf O Hf Hf Hf O Hf O Hf Hf O O O Hf O Hf Hf O O O O Hf O O O O O O Hf O O Hf O O Hf O O Hf Hf O O O O Al Al Al O O Al O O O", "tags": "1000110001011011010110111001100111110001110011100010011110000100000001001121121222111222111222112121122121211221121121122122122221122211211222111111111111", "positions_angstrom": [[2.426, 1.396, 12.88], [8.499, 0.38, 6.322], [6.005, 5.307, 7.914], [9.253, 5.872, 6.857], [6.391, 1.901, 11.996], [6.809, 3.616, 9.924], [2.183, 1.842, 8.103], [8.112, 10.235, 7.765], [0.698, 2.908, 6.182], [6.055, 9.171, 9.338], [9.8, 2.844, 7.029], [9.412, 5.753, 10.681], [1.031, 2.149, 9.222], [5.594, 0.103, 7.296], [3.327, 3.529, 11.749], [8.755, 2.375, 11.166], [1.512, 9.627, 7.771], [6.232, 8.104, 10.527], [10.091, 1.973, 8.366], [8.993, 7.027, 9.768], [4.237, 4.059, 9.413], [7.318, 10.379, 5.31], [6.9, 1.073, 9.551], [2.934, 4.23, 10.337], [6.528, 8.804, 11.949], [7.854, 5.862, 6.024], [1.434, 7.113, 6.008], [1.07, 9.633, 12.075], [2.746, 8.321, 9.74], [1.994, 0.681, 5.742], [9.397, 4.352, 7.396], [10.362, 8.528, 12.0], [1.144, 0.752, 12.105], [3.2, 2.818, 13.183], [0.01, 7.041, 12.634], [4.94, 7.146, 10.575], [5.011, 2.874, 6.107], [5.503, 6.865, 5.807], [4.252, 7.87, 5.814], [7.435, 7.169, 10.076], [3.035, 7.64, 12.291], [1.002, 1.232, 10.568], [9.069, 6.907, 8.12], [4.816, 9.271, 5.099], [9.802, 8.316, 10.461], [2.647, 5.802, 10.495], [8.465, 3.006, 15.92], [2.5, 8.381, 8.163], [2.096, 2.129, 6.498], [8.59, 2.023, 6.3], [3.345, 7.224, 10.789], [5.71, 4.23, 5.526], [5.738, 3.947, 8.79], [9.499, 5.752, 12.336], [8.206, 2.945, 14.022], [7.251, 2.208, 10.638], [1.533, 3.607, 9.768], [1.685, 7.072, 7.627], [0.053, 6.23, 5.889], [9.991, 10.393, 6.016], [1.025, 9.971, 6.241], [9.265, 4.41, 16.128], [6.66, 10.376, 8.477], [6.28, 5.552, 6.313], [3.852, 8.416, 7.281], [5.303, 1.534, 5.225], [3.381, 3.003, 6.073], [5.571, 2.79, 7.652], [1.128, 8.597, 5.413], [10.208, 4.37, 12.737], [5.718, 0.02, 5.672], [2.946, 6.941, 5.322], [0.885, 10.269, 18.21], [7.756, 8.988, 16.451], [6.322, 9.156, 20.082], [4.56, 5.508, 18.19], [3.06, 8.252, 17.416], [6.32, 3.909, 20.083], [10.365, 1.291, 13.087], [8.073, 3.583, 21.894], [8.072, 8.834, 21.894], [4.57, 5.023, 20.376], [9.293, 9.279, 13.01], [1.043, 2.362, 17.653], [9.989, 1.209, 17.726], [9.821, 9.157, 20.078], [1.079, 1.141, 21.841], [8.071, 10.272, 20.368], [3.404, 7.285, 14.158], [2.855, 1.593, 17.718], [6.539, 1.8, 13.924], [9.824, 1.182, 19.887], [4.573, 1.141, 21.841], [2.818, 3.91, 20.084], [7.978, 5.126, 18.347], [5.992, 8.196, 17.281], [4.572, 10.271, 20.369], [2.757, 0.156, 16.315], [1.069, 3.581, 21.901], [2.697, 3.843, 14.318], [6.228, 0.078, 16.197], [6.321, 6.433, 19.892], [2.821, 7.687, 21.473], [0.689, 7.211, 17.147], [2.82, 2.434, 21.468], [4.373, 4.312, 15.409], [9.822, 2.436, 21.469], [1.098, 5.067, 18.281], [1.232, 9.004, 16.492], [1.067, 8.834, 21.895], [1.071, 5.022, 20.376], [9.766, 5.748, 17.573], [4.641, 0.361, 18.221], [2.824, 1.187, 19.881], [8.018, 10.426, 18.088], [2.634, 6.314, 17.754], [4.567, 3.581, 21.897], [6.425, 6.263, 17.724], [4.469, 9.463, 16.569], [9.824, 3.906, 20.082], [8.064, 1.144, 21.838], [8.329, 2.485, 17.67], [1.077, 6.394, 21.845], [1.07, 10.273, 20.368], [6.346, 5.427, 15.893], [2.826, 6.437, 19.889], [2.82, 9.161, 20.086], [9.821, 6.433, 19.891], [8.073, 6.393, 21.847], [4.665, 2.558, 13.975], [6.53, 1.384, 17.685], [6.319, 1.184, 19.882], [4.572, 8.831, 21.894], [6.322, 7.685, 21.473], [4.115, 2.912, 16.928], [7.67, 0.125, 14.103], [9.822, 7.689, 21.47], [8.417, 7.313, 17.199], [4.554, 8.714, 14.763], [6.319, 2.436, 21.466], [8.073, 5.023, 20.374], [4.571, 6.39, 21.851], [9.781, 9.694, 15.834], [6.78, 2.65, 15.906], [9.469, 1.654, 15.68], [9.48, 0.276, 14.373], [9.42, 2.859, 12.685], [7.555, 9.015, 13.276], [3.2, 5.886, 15.862], [5.013, 5.855, 13.886], [6.738, 6.24, 14.282], [8.057, 5.957, 13.114], [7.271, 7.976, 14.678], [1.803, 8.299, 14.8]]}, "structure_after_r2SCAN": {"cell_angstrom": [10.5, 10.5, 27.0], "elements": "O Si O Si O O O O O O Si O Si O O O O Si O Si O O O Si O O Si O O O O Si Si Si O O Si O Si O O O O O O O Si Si Si O Si O Si Si O Si O O O O Si O Si Si O O O O O O Si O O Hf O O O O O O O Hf O O Hf O O Hf Hf Hf Hf O O O O O Hf O O O O O Hf O Hf Hf Hf O Hf O Hf Hf O O O Hf O Hf Hf O O O O Hf O O O O O O Hf O O Hf O O Hf O O Hf Hf O O O O Al Al Al O O Al O O O", "tags": "1000110001011011010110111001100111110001110011100010011110000100000001001121121222111222111222112121122121211221121121122122122221122211211222111111111111", "positions_angstrom": [[2.418, 1.354, 12.784], [8.499, 0.38, 6.322], [6.005, 5.307, 7.914], [9.253, 5.872, 6.857], [6.37, 1.759, 11.959], [6.794, 3.6, 9.937], [2.183, 1.842, 8.103], [8.112, 10.235, 7.765], [0.698, 2.908, 6.182], [6.101, 9.087, 9.236], [9.8, 2.844, 7.029], [9.472, 5.68, 10.603], [1.02, 2.129, 9.197], [5.594, 0.103, 7.296], [3.147, 3.652, 11.784], [8.733, 2.32, 11.088], [1.512, 9.627, 7.771], [6.223, 8.042, 10.438], [10.091, 1.973, 8.366], [9.018, 6.979, 9.748], [4.246, 3.989, 9.454], [7.318, 10.379, 5.31], [6.846, 1.054, 9.542], [2.889, 4.224, 10.284], [6.436, 8.8, 11.841], [7.854, 5.862, 6.024], [1.434, 7.113, 6.008], [1.076, 9.582, 12.036], [2.773, 8.368, 9.728], [1.994, 0.681, 5.742], [9.397, 4.352, 7.396], [10.373, 8.476, 11.936], [1.133, 0.698, 12.029], [3.101, 2.802, 13.144], [-0.041, 6.995, 12.599], [4.939, 7.07, 10.47], [5.011, 2.874, 6.107], [5.503, 6.865, 5.807], [4.252, 7.87, 5.814], [7.474, 7.11, 10.13], [2.962, 7.489, 12.155], [0.997, 1.171, 10.503], [9.069, 6.907, 8.12], [4.816, 9.271, 5.099], [9.855, 8.26, 10.395], [2.61, 5.802, 10.255], [8.311, 3.053, 15.686], [2.5, 8.381, 8.163], [2.096, 2.129, 6.498], [8.59, 2.023, 6.3], [3.344, 7.169, 10.656], [5.71, 4.23, 5.526], [5.738, 3.947, 8.79], [9.495, 5.682, 12.254], [8.078, 2.879, 13.844], [7.211, 2.173, 10.625], [1.489, 3.587, 9.743], [1.685, 7.072, 7.627], [0.053, 6.23, 5.889], [9.991, 10.393, 6.016], [1.025, 9.971, 6.241], [9.136, 4.443, 15.869], [6.66, 10.376, 8.477], [6.28, 5.552, 6.313], [3.852, 8.416, 7.281], [5.303, 1.534, 5.225], [3.381, 3.003, 6.073], [5.571, 2.79, 7.652], [1.128, 8.597, 5.413], [10.202, 4.309, 12.693], [5.718, 0.02, 5.672], [2.946, 6.941, 5.322], [0.843, 10.303, 17.928], [7.65, 9.061, 16.206], [6.155, 9.145, 19.763], [4.448, 5.49, 17.877], [2.99, 8.239, 17.116], [6.153, 3.899, 19.765], [10.348, 1.261, 12.981], [7.906, 3.572, 21.576], [7.905, 8.824, 21.576], [4.403, 5.013, 20.058], [9.258, 9.264, 12.864], [0.87, 2.312, 17.334], [9.783, 1.132, 17.41], [9.654, 9.147, 19.76], [0.912, 1.13, 21.523], [7.904, 10.262, 20.05], [3.36, 7.188, 14.0], [2.643, 1.511, 17.452], [6.413, 1.68, 13.89], [9.657, 1.172, 19.569], [4.406, 1.13, 21.522], [2.652, 3.9, 19.765], [7.825, 5.174, 18.039], [5.899, 8.327, 16.977], [4.406, 10.26, 20.051], [2.629, 0.158, 15.97], [0.902, 3.57, 21.583], [2.624, 3.669, 14.409], [5.909, 0.376, 15.796], [6.154, 6.423, 19.573], [2.654, 7.676, 21.155], [0.588, 7.229, 16.894], [2.654, 2.424, 21.15], [4.446, 4.266, 15.256], [9.655, 2.426, 21.151], [0.949, 5.061, 17.97], [1.165, 8.997, 16.22], [0.9, 8.824, 21.577], [0.904, 5.011, 20.058], [9.632, 5.788, 17.292], [4.455, 0.25, 17.954], [2.657, 1.177, 19.563], [7.876, 10.403, 17.772], [2.498, 6.312, 17.452], [4.4, 3.57, 21.579], [6.312, 6.383, 17.466], [4.344, 9.497, 16.227], [9.658, 3.896, 19.764], [7.897, 1.134, 21.52], [8.097, 2.46, 17.364], [0.91, 6.383, 21.527], [0.903, 10.263, 20.05], [6.274, 5.508, 15.694], [2.659, 6.426, 19.571], [2.653, 9.151, 19.768], [9.654, 6.422, 19.573], [7.906, 6.382, 21.528], [4.624, 2.595, 13.809], [6.106, 1.62, 17.38], [6.153, 1.173, 19.564], [4.406, 8.82, 21.576], [6.155, 7.674, 21.155], [4.271, 2.7, 16.918], [7.632, -0.007, 14.075], [9.655, 7.679, 21.152], [8.31, 7.398, 16.961], [4.538, 8.635, 14.484], [6.152, 2.425, 21.148], [7.906, 5.012, 20.056], [4.405, 6.38, 21.532], [9.774, 9.78, 15.68], [6.566, 2.9, 15.64], [9.319, 1.683, 15.451], [9.416, 0.273, 14.196], [9.377, 2.821, 12.596], [7.525, 8.966, 13.113], [3.15, 5.808, 15.627], [4.961, 5.696, 13.689], [6.684, 6.197, 14.059], [8.019, 5.85, 12.951], [7.216, 7.897, 14.461], [1.759, 8.24, 14.566]]}, "run_times": ["melt and quench of 2 cells with the learned potential PET-MAD, 64 runs (154 atoms): 1,910 to 7,190 s each on 4 vCPUs (AMD EPYC, Intel Xeon).", "r²SCAN relaxation, 128 runs (154 atoms): 103 to 840 s each on 16 vCPUs (AMD EPYC, Intel Xeon).", "HSE06 single point, 4 runs (154 atoms): 361 to 595 s each on 16 vCPUs (AMD EPYC)."]}